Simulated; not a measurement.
{"material": "Sn in Cu", "family": "solutes and stacking faults in copper", "design": {"metal": "Cu", "solute": "Sn"}, "subject": "A solute's effect on the intrinsic stacking fault of an fcc metal", "method": "The DFT code: r²SCAN with PAW at 420 eV and Gaussian smearing of 0.2 eV, extrapolated to none. Periodic stacks of six close-packed layers of four atoms, with and without an intrinsic fault, have their atoms relaxed in a fixed cell, on a mesh of 15×15×5 k-points, or 17×17×6 in Cu. A solute's volume comes from the stress in a cube of 108 atoms, which the learned potential PET-OMat relaxes first. It has 6×6×6 k-points, or 3×3×3 where a solute off centre leaves too little symmetry, which moved three solutes' volumes by 0.3 to 0.8 Å³. Solutes from Ti to Co, Nb to Ru and Ta to Os are given a starting spin. If PET-OMat finds that a rattle lowers any stack with the solute, all four start from its rattled minima. Those stacks, and the ones with spin in Ag or Au, have 11×11×4 k-points, or 13×13×5 in Cu. Those with Fe or Co have 9×9×3, which moved their unrelaxed slopes by under 0.2 mJ/m². They are also relaxed from four random fillings of that atom's d shell, and the lowest state counts.", "check_against_measurements": {"summary": "Six pure metals' faults were compared with the medians of electron microscopy's values (among them Cockayne 1971, Stobbs 1971, Jenkins 1972, Carter 1977, Mills 1989 and Balk 2001), and the ratio between two of them was about 30% off. Five solutes' slopes were 1.6 mJ/m² off for each at.%, against 2.7 for predicting no change: Sn in Ag (Ruff 1967), and in Cu, where ours were all steeper, Al (Carter 1977 and others), Mn (Phil. Mag. A 56, 161, 1987), Zn (Howie 1961) and Ge (J. Phys. Soc. Japan 18 Suppl. II, 118, 1963), the last two being single alloys of 8 to 10 at.% that we set against other studies' pure Cu. A sixth, Mg in Al (Kritzinger 1967), whose measured change is within its own error, was missed by 36. Those slopes took the pure metal as the zero. After tests in thicker stacks the third layer replaced it, and the same five are then 0.95 mJ/m² off, which is no fresh test. Differences between solutes were tested only within Cu, while nothing checks a solute in Au or the added volume.", "properties": {"slope of the stacking-fault energy": {"bar": "missed, with an error of 1.6 mJ/m² on five solutes in Cu and Ag, which is just at the bar and beats the 2.7 of predicting no change, though counting an imprecise measurement in Al would make both about 15, and the slope's zero has since been changed", "least_change_taken_as_resolved": "2.4 mJ/m² per at.%"}}}, "limits": "All is at 0 K. The solute takes the place of a metal atom and lies at random, so it doesn't gather at the fault, and whether it would dissolve or precipitate isn't tested. Each solute has six images of itself two bond lengths away in its layer, with their spins parallel. The third layer is the slope's zero, which leaves out whatever the solute does from afar, as by swelling the lattice. For six solutes in Cu, five of them picked since their third layer lay far from the pure metal's value, stacks of twelve layers gave slopes within 1.0 mJ/m² of these with their own farthest layer as the zero, and within 2.6 with the pure metal as the zero. All four slopes that were checked in Cu were 0.4 to 1.2 mJ/m² too negative, so the sign of a slope smaller than that is unsure. Lower states are sought only in the stacks with Fe or Co, from four other starts, which may miss one. Any other cell with spin starts from one state.", "values": [{"property": "volume that one dissolved atom adds", "value": 10.581, "unit": "Å³"}, {"property": "stacking-fault energy of the pure metal", "value": 51.074, "unit": "mJ/m²"}, {"property": "slope of the stacking-fault energy", "value": -6.475, "unit": "mJ/m² per at.%"}], "report": "Cu is fcc here, with a = 3.577 Å and a bulk modulus of 163 GPa.\nIn the grain, Sn (in place of one Cu, 12 neighbours at 2.62 Å and the next at 3.59) changes the volume by +10.58 Å³, or +92% of one Cu atom's. The learned potential PET-OMat relaxed that cell, and r²SCAN's forces on it were too small to ask for a further step.\nAt 0 K, the intrinsic stacking fault of pure Cu costs 51.1 mJ/m². With Sn as a quarter of the first, second or third layer from the fault, it costs -4.2, 24.8 or 50.8. In so thin a stack the solute's images can shift all three alike, so the third is taken as the zero. A random solution has the first two's differences from it on both sides of the fault, so each at.% changes the fault's energy by -6.48 mJ/m².", "cells": [{"cell": "clean grain", "dft_version": "0.2.0", "k_mesh": [6, 6, 6], "energy_eV": -716173.368090774, "stress_GPa": [[-0.0239, 0.0, -0.0], [0.0, -0.0239, -0.0], [-0.0, -0.0, -0.0239]], "total_site_moment_bohr_magnetons": 0.0, "start_made_by": "the ideal lattice", "start_angstrom": {"symbols": ["Cu", "Cu", "Cu", "Cu", "Cu", "Cu", "Cu", "Cu", "Cu", "Cu", "Cu", "Cu", "Cu", "Cu", "Cu", "Cu", "Cu", "Cu", "Cu", "Cu", "Cu", "Cu", "Cu", "Cu", "Cu", "Cu", "Cu", "Cu", "Cu", "Cu", "Cu", "Cu", "Cu", "Cu", "Cu", "Cu", "Cu", "Cu", "Cu", "Cu", "Cu", "Cu", "Cu", "Cu", "Cu", "Cu", "Cu", "Cu", "Cu", "Cu", "Cu", "Cu", "Cu", "Cu", "Cu", "Cu", "Cu", "Cu", "Cu", "Cu", "Cu", "Cu", "Cu", "Cu", "Cu", "Cu", "Cu", "Cu", "Cu", "Cu", "Cu", "Cu", "Cu", "Cu", "Cu", "Cu", "Cu", "Cu", "Cu", "Cu", "Cu", "Cu", "Cu", "Cu", "Cu", "Cu", "Cu", "Cu", "Cu", "Cu", "Cu", "Cu", "Cu", "Cu", "Cu", "Cu", "Cu", "Cu", "Cu", "Cu", "Cu", "Cu", "Cu", "Cu", "Cu", "Cu", "Cu", "Cu"], "cell": [[10.7304, 0.0, 0.0], [0.0, 10.7304, 0.0], [0.0, 0.0, 10.7304]], "positions": [[0.0, 0.0, 0.0], [0.0, 1.7884, 1.7884], [1.7884, 0.0, 1.7884], [1.7884, 1.7884, 0.0], [0.0, 0.0, 3.5768], [0.0, 1.7884, 5.3652], [1.7884, 0.0, 5.3652], [1.7884, 1.7884, 3.5768], [0.0, 0.0, 7.1536], [0.0, 1.7884, 8.942], [1.7884, 0.0, 8.942], [1.7884, 1.7884, 7.1536], [0.0, 3.5768, 0.0], [0.0, 5.3652, 1.7884], [1.7884, 3.5768, 1.7884], [1.7884, 5.3652, 0.0], [0.0, 3.5768, 3.5768], [0.0, 5.3652, 5.3652], [1.7884, 3.5768, 5.3652], [1.7884, 5.3652, 3.5768], [0.0, 3.5768, 7.1536], [0.0, 5.3652, 8.942], [1.7884, 3.5768, 8.942], [1.7884, 5.3652, 7.1536], [0.0, 7.1536, 0.0], [0.0, 8.942, 1.7884], [1.7884, 7.1536, 1.7884], [1.7884, 8.942, 0.0], [0.0, 7.1536, 3.5768], [0.0, 8.942, 5.3652], [1.7884, 7.1536, 5.3652], [1.7884, 8.942, 3.5768], [0.0, 7.1536, 7.1536], [0.0, 8.942, 8.942], [1.7884, 7.1536, 8.942], [1.7884, 8.942, 7.1536], [3.5768, 0.0, 0.0], [3.5768, 1.7884, 1.7884], [5.3652, 0.0, 1.7884], [5.3652, 1.7884, 0.0], [3.5768, 0.0, 3.5768], [3.5768, 1.7884, 5.3652], [5.3652, 0.0, 5.3652], [5.3652, 1.7884, 3.5768], [3.5768, 0.0, 7.1536], [3.5768, 1.7884, 8.942], [5.3652, 0.0, 8.942], [5.3652, 1.7884, 7.1536], [3.5768, 3.5768, 0.0], [3.5768, 5.3652, 1.7884], [5.3652, 3.5768, 1.7884], [5.3652, 5.3652, 0.0], [3.5768, 3.5768, 3.5768], [3.5768, 5.3652, 5.3652], [5.3652, 3.5768, 5.3652], [5.3652, 5.3652, 3.5768], [3.5768, 3.5768, 7.1536], [3.5768, 5.3652, 8.942], [5.3652, 3.5768, 8.942], [5.3652, 5.3652, 7.1536], [3.5768, 7.1536, 0.0], [3.5768, 8.942, 1.7884], [5.3652, 7.1536, 1.7884], [5.3652, 8.942, 0.0], [3.5768, 7.1536, 3.5768], [3.5768, 8.942, 5.3652], [5.3652, 7.1536, 5.3652], [5.3652, 8.942, 3.5768], [3.5768, 7.1536, 7.1536], [3.5768, 8.942, 8.942], [5.3652, 7.1536, 8.942], [5.3652, 8.942, 7.1536], [7.1536, 0.0, 0.0], [7.1536, 1.7884, 1.7884], [8.942, 0.0, 1.7884], [8.942, 1.7884, 0.0], [7.1536, 0.0, 3.5768], [7.1536, 1.7884, 5.3652], [8.942, 0.0, 5.3652], [8.942, 1.7884, 3.5768], [7.1536, 0.0, 7.1536], [7.1536, 1.7884, 8.942], [8.942, 0.0, 8.942], [8.942, 1.7884, 7.1536], [7.1536, 3.5768, 0.0], [7.1536, 5.3652, 1.7884], [8.942, 3.5768, 1.7884], [8.942, 5.3652, 0.0], [7.1536, 3.5768, 3.5768], [7.1536, 5.3652, 5.3652], [8.942, 3.5768, 5.3652], [8.942, 5.3652, 3.5768], [7.1536, 3.5768, 7.1536], [7.1536, 5.3652, 8.942], [8.942, 3.5768, 8.942], [8.942, 5.3652, 7.1536], [7.1536, 7.1536, 0.0], [7.1536, 8.942, 1.7884], [8.942, 7.1536, 1.7884], [8.942, 8.942, 0.0], [7.1536, 7.1536, 3.5768], [7.1536, 8.942, 5.3652], [8.942, 7.1536, 5.3652], [8.942, 8.942, 3.5768], [7.1536, 7.1536, 7.1536], [7.1536, 8.942, 8.942], [8.942, 7.1536, 8.942], [8.942, 8.942, 7.1536]]}, "relaxed_by_dft_angstrom": {"symbols": ["Cu", "Cu", "Cu", "Cu", "Cu", "Cu", "Cu", "Cu", "Cu", "Cu", "Cu", "Cu", "Cu", "Cu", "Cu", "Cu", "Cu", "Cu", "Cu", "Cu", "Cu", "Cu", "Cu", "Cu", "Cu", "Cu", "Cu", "Cu", "Cu", "Cu", "Cu", "Cu", "Cu", "Cu", "Cu", "Cu", "Cu", "Cu", "Cu", "Cu", "Cu", "Cu", "Cu", "Cu", "Cu", "Cu", "Cu", "Cu", "Cu", "Cu", "Cu", "Cu", "Cu", "Cu", "Cu", "Cu", "Cu", "Cu", "Cu", "Cu", "Cu", "Cu", "Cu", "Cu", "Cu", "Cu", "Cu", "Cu", "Cu", "Cu", "Cu", "Cu", "Cu", "Cu", "Cu", "Cu", "Cu", "Cu", "Cu", "Cu", "Cu", "Cu", "Cu", "Cu", "Cu", "Cu", "Cu", "Cu", "Cu", "Cu", "Cu", "Cu", "Cu", "Cu", "Cu", "Cu", "Cu", "Cu", "Cu", "Cu", "Cu", "Cu", "Cu", "Cu", "Cu", "Cu", "Cu", "Cu"], "cell": [[10.7304, 0.0, 0.0], [0.0, 10.7304, 0.0], [0.0, 0.0, 10.7304]], "positions": [[-0.0, -0.0, -0.0], [-0.0, 1.7884, 1.7884], [1.7884, -0.0, 1.7884], [1.7884, 1.7884, -0.0], [-0.0, -0.0, 3.5768], [-0.0, 1.7884, 5.3652], [1.7884, -0.0, 5.3652], [1.7884, 1.7884, 3.5768], [-0.0, -0.0, 7.1536], [-0.0, 1.7884, 8.942], [1.7884, -0.0, 8.942], [1.7884, 1.7884, 7.1536], [-0.0, 3.5768, -0.0], [-0.0, 5.3652, 1.7884], [1.7884, 3.5768, 1.7884], [1.7884, 5.3652, -0.0], [-0.0, 3.5768, 3.5768], [-0.0, 5.3652, 5.3652], [1.7884, 3.5768, 5.3652], [1.7884, 5.3652, 3.5768], [-0.0, 3.5768, 7.1536], [-0.0, 5.3652, 8.942], [1.7884, 3.5768, 8.942], [1.7884, 5.3652, 7.1536], [-0.0, 7.1536, -0.0], [-0.0, 8.942, 1.7884], [1.7884, 7.1536, 1.7884], [1.7884, 8.942, -0.0], [-0.0, 7.1536, 3.5768], [-0.0, 8.942, 5.3652], [1.7884, 7.1536, 5.3652], [1.7884, 8.942, 3.5768], [-0.0, 7.1536, 7.1536], [-0.0, 8.942, 8.942], [1.7884, 7.1536, 8.942], [1.7884, 8.942, 7.1536], [3.5768, -0.0, -0.0], [3.5768, 1.7884, 1.7884], [5.3652, -0.0, 1.7884], [5.3652, 1.7884, -0.0], [3.5768, -0.0, 3.5768], [3.5768, 1.7884, 5.3652], [5.3652, -0.0, 5.3652], [5.3652, 1.7884, 3.5768], [3.5768, -0.0, 7.1536], [3.5768, 1.7884, 8.942], [5.3652, -0.0, 8.942], [5.3652, 1.7884, 7.1536], [3.5768, 3.5768, -0.0], [3.5768, 5.3652, 1.7884], [5.3652, 3.5768, 1.7884], [5.3652, 5.3652, -0.0], [3.5768, 3.5768, 3.5768], [3.5768, 5.3652, 5.3652], [5.3652, 3.5768, 5.3652], [5.3652, 5.3652, 3.5768], [3.5768, 3.5768, 7.1536], [3.5768, 5.3652, 8.942], [5.3652, 3.5768, 8.942], [5.3652, 5.3652, 7.1536], [3.5768, 7.1536, -0.0], [3.5768, 8.942, 1.7884], [5.3652, 7.1536, 1.7884], [5.3652, 8.942, -0.0], [3.5768, 7.1536, 3.5768], [3.5768, 8.942, 5.3652], [5.3652, 7.1536, 5.3652], [5.3652, 8.942, 3.5768], [3.5768, 7.1536, 7.1536], [3.5768, 8.942, 8.942], [5.3652, 7.1536, 8.942], [5.3652, 8.942, 7.1536], [7.1536, -0.0, -0.0], [7.1536, 1.7884, 1.7884], [8.942, -0.0, 1.7884], [8.942, 1.7884, -0.0], [7.1536, -0.0, 3.5768], [7.1536, 1.7884, 5.3652], [8.942, -0.0, 5.3652], [8.942, 1.7884, 3.5768], [7.1536, -0.0, 7.1536], [7.1536, 1.7884, 8.942], [8.942, -0.0, 8.942], [8.942, 1.7884, 7.1536], [7.1536, 3.5768, -0.0], [7.1536, 5.3652, 1.7884], [8.942, 3.5768, 1.7884], [8.942, 5.3652, -0.0], [7.1536, 3.5768, 3.5768], [7.1536, 5.3652, 5.3652], [8.942, 3.5768, 5.3652], [8.942, 5.3652, 3.5768], [7.1536, 3.5768, 7.1536], [7.1536, 5.3652, 8.942], [8.942, 3.5768, 8.942], [8.942, 5.3652, 7.1536], [7.1536, 7.1536, -0.0], [7.1536, 8.942, 1.7884], [8.942, 7.1536, 1.7884], [8.942, 8.942, -0.0], [7.1536, 7.1536, 3.5768], [7.1536, 8.942, 5.3652], [8.942, 7.1536, 5.3652], [8.942, 8.942, 3.5768], [7.1536, 7.1536, 7.1536], [7.1536, 8.942, 8.942], [8.942, 7.1536, 8.942], [8.942, 8.942, 7.1536]]}}, {"cell": "grain with one Sn", "site": "in place of one Cu, 12 neighbours at 2.62 Å and the next at 3.59", "energy_from_the_grain_eV": 0.0, "k_mesh": [6, 6, 6], "energy_eV": -715580.2210744122, "stress_GPa": [[-1.4215, -0.0, -0.0], [-0.0, -1.4215, -0.0], [-0.0, -0.0, -1.4215]], "total_site_moment_bohr_magnetons": 0.0, "start_made_by": "relaxation in the learned potential PET-OMat", "start_angstrom": {"symbols": ["Sn", "Cu", "Cu", "Cu", "Cu", "Cu", "Cu", "Cu", "Cu", "Cu", "Cu", "Cu", "Cu", "Cu", "Cu", "Cu", "Cu", "Cu", "Cu", "Cu", "Cu", "Cu", "Cu", "Cu", "Cu", "Cu", "Cu", "Cu", "Cu", "Cu", "Cu", "Cu", "Cu", "Cu", "Cu", "Cu", "Cu", "Cu", "Cu", "Cu", "Cu", "Cu", "Cu", "Cu", "Cu", "Cu", "Cu", "Cu", "Cu", "Cu", "Cu", "Cu", "Cu", "Cu", "Cu", "Cu", "Cu", "Cu", "Cu", "Cu", "Cu", "Cu", "Cu", "Cu", "Cu", "Cu", "Cu", "Cu", "Cu", "Cu", "Cu", "Cu", "Cu", "Cu", "Cu", "Cu", "Cu", "Cu", "Cu", "Cu", "Cu", "Cu", "Cu", "Cu", "Cu", "Cu", "Cu", "Cu", "Cu", "Cu", "Cu", "Cu", "Cu", "Cu", "Cu", "Cu", "Cu", "Cu", "Cu", "Cu", "Cu", "Cu", "Cu", "Cu", "Cu", "Cu", "Cu", "Cu"], "cell": [[10.7304, 0.0, 0.0], [0.0, 10.7304, 0.0], [0.0, 0.0, 10.7304]], "positions": [[0.001142, 0.002503, 0.005775], [0.001142, 1.852001, 1.855273], [1.850639, 0.002503, 1.855273], [1.850639, 1.852001, 0.005775], [0.001142, 0.002503, 3.600178], [0.001142, 1.797368, 5.370975], [1.796006, 0.002503, 5.370975], [1.801134, 1.802496, 3.600065], [0.001142, 0.002503, 7.141772], [0.001142, 1.852001, 8.886677], [1.850639, 0.002503, 8.886677], [1.801134, 1.802496, 7.141885], [0.001142, 3.596907, 0.005775], [0.001142, 5.367703, 1.80064], [1.801134, 3.596793, 1.805768], [1.796006, 5.367703, 0.005775], [0.001142, 3.597322, 3.600594], [0.001142, 5.367703, 5.370975], [1.796158, 3.586482, 5.370975], [1.796158, 5.367703, 3.589754], [0.001142, 3.597322, 7.141356], [0.001142, 5.367703, 8.94131], [1.801134, 3.596793, 8.936182], [1.796158, 5.367703, 7.152196], [0.001142, 7.1385, 0.005775], [0.001142, 8.883405, 1.855273], [1.801134, 7.138613, 1.805768], [1.850639, 8.883405, 0.005775], [0.001142, 7.138084, 3.600594], [0.001142, 8.938038, 5.370975], [1.796158, 7.148924, 5.370975], [1.801134, 8.93291, 3.600065], [0.001142, 7.138084, 7.141356], [0.001142, 8.883405, 8.886677], [1.801134, 7.138613, 8.936182], [1.801134, 8.93291, 7.141885], [3.595545, 0.002503, 0.005775], [3.595432, 1.802496, 1.805768], [5.366342, 0.002503, 1.80064], [5.366342, 1.797368, 0.005775], [3.59596, 0.002503, 3.600594], [3.585121, 1.79752, 5.370975], [5.366342, 0.002503, 5.370975], [5.366342, 1.79752, 3.589754], [3.59596, 0.002503, 7.141356], [3.595432, 1.802496, 8.936182], [5.366342, 0.002503, 8.94131], [5.366342, 1.79752, 7.152196], [3.59596, 3.597322, 0.005775], [3.585121, 5.367703, 1.800791], [5.366342, 3.586482, 1.800791], [5.366342, 5.367703, 0.005775], [3.584407, 3.585768, 3.58904], [3.582757, 5.367703, 5.370975], [5.366342, 3.584119, 5.370975], [5.366342, 5.367703, 3.587391], [3.584407, 3.585768, 7.15291], [3.585121, 5.367703, 8.941159], [5.366342, 3.586482, 8.941159], [5.366342, 5.367703, 7.154559], [3.59596, 7.138084, 0.005775], [3.595432, 8.93291, 1.805768], [5.366342, 7.148924, 1.800791], [5.366342, 8.938038, 0.005775], [3.584407, 7.149638, 3.58904], [3.585121, 8.937887, 5.370975], [5.366342, 7.151287, 5.370975], [5.366342, 8.937887, 3.589754], [3.584407, 7.149638, 7.15291], [3.595432, 8.93291, 8.936182], [5.366342, 7.148924, 8.941159], [5.366342, 8.937887, 7.152196], [7.137138, 0.002503, 0.005775], [7.137251, 1.802496, 1.805768], [8.882044, 0.002503, 1.855273], [8.882044, 1.852001, 0.005775], [7.136723, 0.002503, 3.600594], [7.147562, 1.79752, 5.370975], [8.936677, 0.002503, 5.370975], [8.931549, 1.802496, 3.600065], [7.136723, 0.002503, 7.141356], [7.137251, 1.802496, 8.936182], [8.882044, 0.002503, 8.886677], [8.931549, 1.802496, 7.141885], [7.136723, 3.597322, 0.005775], [7.147562, 5.367703, 1.800791], [8.931549, 3.596793, 1.805768], [8.936677, 5.367703, 0.005775], [7.148276, 3.585768, 3.58904], [7.149926, 5.367703, 5.370975], [8.936525, 3.586482, 5.370975], [8.936525, 5.367703, 3.589754], [7.148276, 3.585768, 7.15291], [7.147562, 5.367703, 8.941159], [8.931549, 3.596793, 8.936182], [8.936525, 5.367703, 7.152196], [7.136723, 7.138084, 0.005775], [7.137251, 8.93291, 1.805768], [8.931549, 7.138613, 1.805768], [8.882044, 8.883405, 0.005775], [7.148276, 7.149638, 3.58904], [7.147562, 8.937887, 5.370975], [8.936525, 7.148924, 5.370975], [8.931549, 8.93291, 3.600065], [7.148276, 7.149638, 7.15291], [7.137251, 8.93291, 8.936182], [8.931549, 7.138613, 8.936182], [8.931549, 8.93291, 7.141885]]}, "relaxed_by_dft_angstrom": {"symbols": ["Sn", "Cu", "Cu", "Cu", "Cu", "Cu", "Cu", "Cu", "Cu", "Cu", "Cu", "Cu", "Cu", "Cu", "Cu", "Cu", "Cu", "Cu", "Cu", "Cu", "Cu", "Cu", "Cu", "Cu", "Cu", "Cu", "Cu", "Cu", "Cu", "Cu", "Cu", "Cu", "Cu", "Cu", "Cu", "Cu", "Cu", "Cu", "Cu", "Cu", "Cu", "Cu", "Cu", "Cu", "Cu", "Cu", "Cu", "Cu", "Cu", "Cu", "Cu", "Cu", "Cu", "Cu", "Cu", "Cu", "Cu", "Cu", "Cu", "Cu", "Cu", "Cu", "Cu", "Cu", "Cu", "Cu", "Cu", "Cu", "Cu", "Cu", "Cu", "Cu", "Cu", "Cu", "Cu", "Cu", "Cu", "Cu", "Cu", "Cu", "Cu", "Cu", "Cu", "Cu", "Cu", "Cu", "Cu", "Cu", "Cu", "Cu", "Cu", "Cu", "Cu", "Cu", "Cu", "Cu", "Cu", "Cu", "Cu", "Cu", "Cu", "Cu", "Cu", "Cu", "Cu", "Cu", "Cu", "Cu"], "cell": [[10.7304, 0.0, 0.0], [0.0, 10.7304, 0.0], [0.0, 0.0, 10.7304]], "positions": [[0.001142, 0.002503, 0.005775], [0.001142, 1.852001, 1.855273], [1.85064, 0.002503, 1.855273], [1.85064, 1.852001, 0.005775], [0.001142, 0.002503, 3.600178], [0.001142, 1.797368, 5.370975], [1.796007, 0.002503, 5.370975], [1.801134, 1.802496, 3.600065], [0.001142, 0.002503, 7.141772], [0.001142, 1.852001, 8.886677], [1.85064, 0.002503, 8.886677], [1.801134, 1.802496, 7.141885], [0.001142, 3.596906, 0.005775], [0.001142, 5.367703, 1.80064], [1.801134, 3.596793, 1.805768], [1.796007, 5.367703, 0.005775], [0.001142, 3.597322, 3.600594], [0.001142, 5.367703, 5.370975], [1.796158, 3.586482, 5.370975], [1.796158, 5.367703, 3.589754], [0.001142, 3.597322, 7.141356], [0.001142, 5.367703, 8.94131], [1.801134, 3.596793, 8.936182], [1.796158, 5.367703, 7.152196], [0.001142, 7.1385, 0.005775], [0.001142, 8.883405, 1.855273], [1.801134, 7.138613, 1.805768], [1.85064, 8.883405, 0.005775], [0.001142, 7.138084, 3.600594], [0.001142, 8.938038, 5.370975], [1.796158, 7.148924, 5.370975], [1.801134, 8.93291, 3.600065], [0.001142, 7.138084, 7.141356], [0.001142, 8.883405, 8.886677], [1.801134, 7.138613, 8.936182], [1.801134, 8.93291, 7.141885], [3.595545, 0.002503, 0.005775], [3.595432, 1.802496, 1.805768], [5.366342, 0.002503, 1.80064], [5.366342, 1.797368, 0.005775], [3.595961, 0.002503, 3.600594], [3.585121, 1.797519, 5.370975], [5.366342, 0.002503, 5.370975], [5.366342, 1.797519, 3.589754], [3.595961, 0.002503, 7.141356], [3.595432, 1.802496, 8.936182], [5.366342, 0.002503, 8.94131], [5.366342, 1.797519, 7.152196], [3.595961, 3.597322, 0.005775], [3.585121, 5.367703, 1.800791], [5.366342, 3.586482, 1.800791], [5.366342, 5.367703, 0.005775], [3.584407, 3.585768, 3.58904], [3.582758, 5.367703, 5.370975], [5.366342, 3.584119, 5.370975], [5.366342, 5.367703, 3.587391], [3.584407, 3.585768, 7.15291], [3.585121, 5.367703, 8.941159], [5.366342, 3.586482, 8.941159], [5.366342, 5.367703, 7.154559], [3.595961, 7.138084, 0.005775], [3.595432, 8.93291, 1.805768], [5.366342, 7.148924, 1.800791], [5.366342, 8.938038, 0.005775], [3.584407, 7.149638, 3.58904], [3.585121, 8.937887, 5.370975], [5.366342, 7.151287, 5.370975], [5.366342, 8.937887, 3.589754], [3.584407, 7.149638, 7.15291], [3.595432, 8.93291, 8.936182], [5.366342, 7.148924, 8.941159], [5.366342, 8.937887, 7.152196], [7.137138, 0.002503, 0.005775], [7.137252, 1.802496, 1.805768], [8.882044, 0.002503, 1.855273], [8.882044, 1.852001, 0.005775], [7.136723, 0.002503, 3.600594], [7.147562, 1.797519, 5.370975], [8.936677, 0.002503, 5.370975], [8.931549, 1.802496, 3.600065], [7.136723, 0.002503, 7.141356], [7.137252, 1.802496, 8.936182], [8.882044, 0.002503, 8.886677], [8.931549, 1.802496, 7.141885], [7.136723, 3.597322, 0.005775], [7.147562, 5.367703, 1.800791], [8.931549, 3.596793, 1.805768], [8.936677, 5.367703, 0.005775], [7.148276, 3.585768, 3.58904], [7.149926, 5.367703, 5.370975], [8.936525, 3.586482, 5.370975], [8.936525, 5.367703, 3.589754], [7.148276, 3.585768, 7.15291], [7.147562, 5.367703, 8.941159], [8.931549, 3.596793, 8.936182], [8.936525, 5.367703, 7.152196], [7.136723, 7.138084, 0.005775], [7.137252, 8.93291, 1.805768], [8.931549, 7.138613, 1.805768], [8.882044, 8.883405, 0.005775], [7.148276, 7.149638, 3.58904], [7.147562, 8.937887, 5.370975], [8.936525, 7.148924, 5.370975], [8.931549, 8.93291, 3.600065], [7.148276, 7.149638, 7.15291], [7.137252, 8.93291, 8.936182], [8.931549, 7.138613, 8.936182], [8.931549, 8.93291, 7.141885]]}}, {"cell": "close-packed stack, pure, with no fault", "dft_version": "0.2.0", "k_mesh": [17, 17, 6], "energy_eV": -159149.63501118048, "stress_GPa": [[0.0188, -0.0, 0.0], [-0.0, 0.0188, -0.0], [0.0, -0.0, -0.026]], "total_site_moment_bohr_magnetons": 0.0, "start_made_by": "the ideal lattice", "start_angstrom": {"symbols": ["Cu", "Cu", "Cu", "Cu", "Cu", "Cu", "Cu", "Cu", "Cu", "Cu", "Cu", "Cu", "Cu", "Cu", "Cu", "Cu", "Cu", "Cu", "Cu", "Cu", "Cu", "Cu", "Cu", "Cu"], "cell": [[5.058642, -0.0, 0.0], [2.529321, 4.380912, 0.0], [0.0, -0.0, 12.391091]], "positions": [[0.0, 0.0, 0.0], [1.26466, 2.190456, 0.0], [2.529321, -0.0, 0.0], [3.793981, 2.190456, 0.0], [1.26466, 0.730152, 2.065182], [2.529321, 2.920608, 2.065182], [3.793981, 0.730152, 2.065182], [5.058642, 2.920608, 2.065182], [2.529321, 1.460304, 4.130364], [3.793981, 3.65076, 4.130364], [5.058642, 1.460304, 4.130364], [6.323302, 3.65076, 4.130364], [3.793981, 2.190456, 6.195546], [2.529321, -0.0, 6.195546], [1.26466, 2.190456, 6.195546], [0.0, -0.0, 6.195546], [5.058642, 2.920608, 8.260728], [3.793981, 0.730152, 8.260728], [2.529321, 2.920608, 8.260728], [1.26466, 0.730152, 8.260728], [6.323302, 3.65076, 10.32591], [5.058642, 1.460304, 10.32591], [3.793981, 3.65076, 10.32591], [2.529321, 1.460304, 10.32591]]}, "relaxed_by_dft_angstrom": {"symbols": ["Cu", "Cu", "Cu", "Cu", "Cu", "Cu", "Cu", "Cu", "Cu", "Cu", "Cu", "Cu", "Cu", "Cu", "Cu", "Cu", "Cu", "Cu", "Cu", "Cu", "Cu", "Cu", "Cu", "Cu"], "cell": [[5.058642, 0.0, 0.0], [2.529321, 4.380912, 0.0], [0.0, 0.0, 12.391091]], "positions": [[-0.0, -0.0, 0.0], [1.26466, 2.190456, 0.0], [2.529321, -0.0, 0.0], [3.793981, 2.190456, 0.0], [1.26466, 0.730152, 2.065182], [2.529321, 2.920608, 2.065182], [3.793981, 0.730152, 2.065182], [5.058642, 2.920608, 2.065182], [2.529321, 1.460304, 4.130364], [3.793981, 3.65076, 4.130364], [5.058642, 1.460304, 4.130364], [6.323302, 3.65076, 4.130364], [3.793981, 2.190456, 6.195546], [2.529321, -0.0, 6.195546], [1.26466, 2.190456, 6.195546], [-0.0, -0.0, 6.195546], [5.058642, 2.920608, 8.260728], [3.793981, 0.730152, 8.260728], [2.529321, 2.920608, 8.260728], [1.26466, 0.730152, 8.260728], [6.323302, 3.65076, 10.32591], [5.058642, 1.460304, 10.32591], [3.793981, 3.65076, 10.32591], [2.529321, 1.460304, 10.32591]]}}, {"cell": "close-packed stack, pure, with a fault", "dft_version": "0.2.0", "k_mesh": [17, 17, 6], "energy_eV": -159149.56436518327, "stress_GPa": [[0.0863, -0.001, 0.0045], [-0.001, 0.0851, -0.0026], [0.0045, -0.0026, -0.3107]], "total_site_moment_bohr_magnetons": 0.0, "start_made_by": "the ideal lattice", "start_angstrom": {"symbols": ["Cu", "Cu", "Cu", "Cu", "Cu", "Cu", "Cu", "Cu", "Cu", "Cu", "Cu", "Cu", "Cu", "Cu", "Cu", "Cu", "Cu", "Cu", "Cu", "Cu", "Cu", "Cu", "Cu", "Cu"], "cell": [[5.058642, -0.0, 0.0], [2.529321, 4.380912, 0.0], [-1.26466, 0.730152, 12.391091]], "positions": [[0.0, 0.0, 0.0], [1.26466, 2.190456, 0.0], [2.529321, -0.0, 0.0], [3.793981, 2.190456, 0.0], [1.26466, 0.730152, 2.065182], [2.529321, 2.920608, 2.065182], [3.793981, 0.730152, 2.065182], [5.058642, 2.920608, 2.065182], [2.529321, 1.460304, 4.130364], [3.793981, 3.65076, 4.130364], [5.058642, 1.460304, 4.130364], [6.323302, 3.65076, 4.130364], [3.793981, 2.190456, 6.195546], [5.058642, 4.380912, 6.195546], [1.26466, 2.190456, 6.195546], [2.529321, 4.380912, 6.195546], [5.058642, 2.920608, 8.260728], [3.793981, 0.730152, 8.260728], [2.529321, 2.920608, 8.260728], [1.26466, 0.730152, 8.260728], [1.26466, 3.65076, 10.32591], [0.0, 1.460304, 10.32591], [3.793981, 3.65076, 10.32591], [2.529321, 1.460304, 10.32591]]}, "relaxed_by_dft_angstrom": {"symbols": ["Cu", "Cu", "Cu", "Cu", "Cu", "Cu", "Cu", "Cu", "Cu", "Cu", "Cu", "Cu", "Cu", "Cu", "Cu", "Cu", "Cu", "Cu", "Cu", "Cu", "Cu", "Cu", "Cu", "Cu"], "cell": [[5.058642, 0.0, 0.0], [2.529321, 4.380912, 0.0], [-1.26466, 0.730152, 12.391091]], "positions": [[2.9e-05, -1.7e-05, 0.003569], [1.264689, 2.190439, 0.003569], [2.52935, -1.7e-05, 0.003569], [3.79401, 2.190439, 0.003569], [1.264682, 0.730139, 2.069665], [2.529342, 2.920595, 2.069665], [3.794003, 0.730139, 2.069665], [5.058663, 2.920595, 2.069665], [2.52933, 1.460299, 4.131481], [3.793991, 3.650755, 4.131481], [5.058651, 1.460299, 4.131481], [6.323312, 3.650755, 4.131481], [3.793972, 2.190461, 6.194429], [5.058632, 4.380917, 6.194429], [1.264651, 2.190461, 6.194429], [2.529311, 4.380917, 6.194429], [5.05862, 2.920621, 8.256245], [3.79396, 0.730165, 8.256245], [2.529299, 2.920621, 8.256245], [1.264639, 0.730165, 8.256245], [1.264631, 3.650777, 10.322341], [-2.9e-05, 1.460321, 10.322341], [3.793952, 3.650777, 10.322341], [2.529292, 1.460321, 10.322341]]}}, {"cell": "close-packed stack, one Sn, with no fault", "k_mesh": [17, 17, 6], "energy_eV": -158556.47835649454, "stress_GPa": [[-0.1709, 0.0, 0.0], [0.0, -0.1709, -0.0], [0.0, -0.0, -0.0108]], "total_site_moment_bohr_magnetons": 0.0, "start_made_by": "the ideal lattice", "start_angstrom": {"symbols": ["Sn", "Cu", "Cu", "Cu", "Cu", "Cu", "Cu", "Cu", "Cu", "Cu", "Cu", "Cu", "Cu", "Cu", "Cu", "Cu", "Cu", "Cu", "Cu", "Cu", "Cu", "Cu", "Cu", "Cu"], "cell": [[5.122282, -0.0, -0.0], [2.561141, 4.436026, -0.0], [0.0, 0.0, 12.546976]], "positions": [[0.0, 0.0, 0.0], [1.28057, 2.218013, -0.0], [2.561141, -0.0, -0.0], [3.841711, 2.218013, -0.0], [1.28057, 0.739338, 2.091163], [2.561141, 2.957351, 2.091163], [3.841711, 0.739338, 2.091163], [5.122282, 2.957351, 2.091163], [2.561141, 1.478675, 4.182325], [3.841711, 3.696688, 4.182325], [5.122282, 1.478675, 4.182325], [6.402852, 3.696688, 4.182325], [3.841711, 2.218013, 6.273488], [2.561141, 0.0, 6.273488], [1.28057, 2.218013, 6.273488], [0.0, 0.0, 6.273488], [5.122282, 2.957351, 8.364651], [3.841711, 0.739338, 8.364651], [2.561141, 2.957351, 8.364651], [1.28057, 0.739338, 8.364651], [6.402852, 3.696688, 10.455813], [5.122282, 1.478675, 10.455813], [3.841711, 3.696688, 10.455813], [2.561141, 1.478675, 10.455813]]}, "relaxed_by_dft_angstrom": {"symbols": ["Sn", "Cu", "Cu", "Cu", "Cu", "Cu", "Cu", "Cu", "Cu", "Cu", "Cu", "Cu", "Cu", "Cu", "Cu", "Cu", "Cu", "Cu", "Cu", "Cu", "Cu", "Cu", "Cu", "Cu"], "cell": [[5.122282, 0.0, 0.0], [2.561141, 4.436026, 0.0], [0.0, 0.0, 12.546976]], "positions": [[-0.0, 0.0, -0.0], [1.28057, 2.218013, -0.0], [2.561141, 0.0, -0.0], [3.841711, 2.218013, -0.0], [1.306316, 0.754202, 2.193946], [2.561141, 2.927622, 2.193946], [3.815966, 0.754202, 2.193946], [5.122282, 2.957351, 2.138108], [2.561141, 1.478675, 4.240757], [3.844493, 3.695082, 4.219002], [5.122282, 1.481888, 4.219002], [6.40007, 3.695082, 4.219002], [3.841711, 2.218013, 6.273488], [2.561141, 0.0, 6.273488], [1.28057, 2.218013, 6.273488], [-0.0, 0.0, 6.273488], [5.122282, 2.957351, 8.306219], [3.838929, 0.740944, 8.327974], [2.561141, 2.954138, 8.327974], [1.283352, 0.740944, 8.327974], [6.377107, 3.681824, 10.35303], [5.122282, 1.508404, 10.35303], [3.867457, 3.681824, 10.35303], [2.561141, 1.478675, 10.408868]]}}, {"cell": "close-packed stack, one Sn in layer 1 from a fault", "k_mesh": [17, 17, 6], "energy_eV": -158556.48433672704, "stress_GPa": [[-0.0245, -0.0017, -0.0048], [-0.0017, -0.0264, 0.0028], [-0.0048, 0.0028, -0.0692]], "total_site_moment_bohr_magnetons": 0.0, "start_made_by": "the ideal lattice", "start_angstrom": {"symbols": ["Sn", "Cu", "Cu", "Cu", "Cu", "Cu", "Cu", "Cu", "Cu", "Cu", "Cu", "Cu", "Cu", "Cu", "Cu", "Cu", "Cu", "Cu", "Cu", "Cu", "Cu", "Cu", "Cu", "Cu"], "cell": [[5.122282, -0.0, -0.0], [2.561141, 4.436026, -0.0], [-1.28057, 0.739338, 12.546976]], "positions": [[0.0, 0.0, 0.0], [1.28057, 2.218013, -0.0], [2.561141, -0.0, -0.0], [3.841711, 2.218013, -0.0], [1.28057, 0.739338, 2.091163], [2.561141, 2.957351, 2.091163], [3.841711, 0.739338, 2.091163], [5.122282, 2.957351, 2.091163], [2.561141, 1.478675, 4.182325], [3.841711, 3.696688, 4.182325], [5.122282, 1.478675, 4.182325], [6.402852, 3.696688, 4.182325], [3.841711, 2.218013, 6.273488], [5.122282, 4.436026, 6.273488], [1.28057, 2.218013, 6.273488], [2.561141, 4.436026, 6.273488], [5.122282, 2.957351, 8.364651], [3.841711, 0.739338, 8.364651], [2.561141, 2.957351, 8.364651], [1.28057, 0.739338, 8.364651], [1.28057, 3.696688, 10.455813], [0.0, 1.478675, 10.455813], [3.841711, 3.696688, 10.455813], [2.561141, 1.478675, 10.455813]]}, "relaxed_by_dft_angstrom": {"symbols": ["Sn", "Cu", "Cu", "Cu", "Cu", "Cu", "Cu", "Cu", "Cu", "Cu", "Cu", "Cu", "Cu", "Cu", "Cu", "Cu", "Cu", "Cu", "Cu", "Cu", "Cu", "Cu", "Cu", "Cu"], "cell": [[5.122282, 0.0, 0.0], [2.561141, 4.436026, 0.0], [-1.28057, 0.739338, 12.546976]], "positions": [[-0.000291, 0.000168, -0.000702], [1.288589, 2.213383, 0.001217], [2.560943, 0.009797, 0.002999], [3.833128, 2.213285, 0.002999], [1.305777, 0.754416, 2.197122], [2.560686, 2.927982, 2.197122], [3.816633, 0.753817, 2.198473], [5.122484, 2.957234, 2.131521], [2.560711, 1.478924, 4.244617], [3.845895, 3.694273, 4.216435], [5.122855, 1.483539, 4.219103], [6.398927, 3.69376, 4.219103], [3.843979, 2.219561, 6.274271], [5.122075, 4.433288, 6.274271], [1.278386, 2.219274, 6.278065], [2.56155, 4.43579, 6.267975], [5.116283, 2.960814, 8.323203], [3.842164, 0.739076, 8.319454], [2.56679, 2.961073, 8.319543], [1.280172, 0.732584, 8.319543], [1.281309, 3.668968, 10.350546], [0.024376, 1.491896, 10.350546], [3.841218, 3.696973, 10.41239], [2.537307, 1.492436, 10.349943]]}}, {"cell": "close-packed stack, one Sn in layer 2 from a fault", "k_mesh": [17, 17, 6], "energy_eV": -158556.44315192764, "stress_GPa": [[-0.0911, 0.0071, -0.0031], [0.0071, -0.0829, 0.0018], [-0.0031, 0.0018, -0.1453]], "total_site_moment_bohr_magnetons": 0.0, "start_made_by": "the ideal lattice", "start_angstrom": {"symbols": ["Cu", "Cu", "Cu", "Cu", "Sn", "Cu", "Cu", "Cu", "Cu", "Cu", "Cu", "Cu", "Cu", "Cu", "Cu", "Cu", "Cu", "Cu", "Cu", "Cu", "Cu", "Cu", "Cu", "Cu"], "cell": [[5.122282, -0.0, -0.0], [2.561141, 4.436026, -0.0], [-1.28057, 0.739338, 12.546976]], "positions": [[0.0, 0.0, 0.0], [1.28057, 2.218013, -0.0], [2.561141, -0.0, -0.0], [3.841711, 2.218013, -0.0], [1.28057, 0.739338, 2.091163], [2.561141, 2.957351, 2.091163], [3.841711, 0.739338, 2.091163], [5.122282, 2.957351, 2.091163], [2.561141, 1.478675, 4.182325], [3.841711, 3.696688, 4.182325], [5.122282, 1.478675, 4.182325], [6.402852, 3.696688, 4.182325], [3.841711, 2.218013, 6.273488], [5.122282, 4.436026, 6.273488], [1.28057, 2.218013, 6.273488], [2.561141, 4.436026, 6.273488], [5.122282, 2.957351, 8.364651], [3.841711, 0.739338, 8.364651], [2.561141, 2.957351, 8.364651], [1.28057, 0.739338, 8.364651], [1.28057, 3.696688, 10.455813], [0.0, 1.478675, 10.455813], [3.841711, 3.696688, 10.455813], [2.561141, 1.478675, 10.455813]]}, "relaxed_by_dft_angstrom": {"symbols": ["Cu", "Cu", "Cu", "Cu", "Sn", "Cu", "Cu", "Cu", "Cu", "Cu", "Cu", "Cu", "Cu", "Cu", "Cu", "Cu", "Cu", "Cu", "Cu", "Cu", "Cu", "Cu", "Cu", "Cu"], "cell": [[5.122282, 0.0, 0.0], [2.561141, 4.436026, 0.0], [-1.28057, 0.739338, 12.546976]], "positions": [[-0.025892, -0.014293, -0.097991], [1.280002, 2.247581, -0.097991], [2.58625, -0.014497, -0.098292], [3.841684, 2.218028, -0.046656], [1.280476, 0.739392, 2.09101], [2.56137, 2.957218, 2.093993], [3.841598, 0.739863, 2.094438], [5.12177, 2.957186, 2.094438], [2.58731, 1.493593, 4.284929], [3.841877, 3.666566, 4.284929], [5.096669, 1.493463, 4.284906], [6.402994, 3.696607, 4.228868], [3.842123, 2.217775, 6.332892], [5.125457, 4.434193, 6.308513], [1.280618, 2.221356, 6.308227], [2.55827, 4.434313, 6.308227], [5.124465, 2.958237, 8.363482], [3.842035, 0.737004, 8.363482], [2.559015, 2.958578, 8.361569], [1.280234, 0.739532, 8.358584], [1.285431, 3.693882, 10.41367], [0.000191, 1.478565, 10.414163], [3.837034, 3.694196, 10.410184], [2.560961, 1.483973, 10.410184]]}}, {"cell": "close-packed stack, one Sn in layer 3 from a fault", "k_mesh": [17, 17, 6], "energy_eV": -158556.40634795927, "stress_GPa": [[-0.1056, 0.0016, -0.0032], [0.0016, -0.1038, 0.0019], [-0.0032, 0.0019, -0.2748]], "total_site_moment_bohr_magnetons": 0.0, "start_made_by": "the ideal lattice", "start_angstrom": {"symbols": ["Cu", "Cu", "Cu", "Cu", "Cu", "Cu", "Cu", "Cu", "Sn", "Cu", "Cu", "Cu", "Cu", "Cu", "Cu", "Cu", "Cu", "Cu", "Cu", "Cu", "Cu", "Cu", "Cu", "Cu"], "cell": [[5.122282, -0.0, -0.0], [2.561141, 4.436026, -0.0], [-1.28057, 0.739338, 12.546976]], "positions": [[0.0, 0.0, 0.0], [1.28057, 2.218013, -0.0], [2.561141, -0.0, -0.0], [3.841711, 2.218013, -0.0], [1.28057, 0.739338, 2.091163], [2.561141, 2.957351, 2.091163], [3.841711, 0.739338, 2.091163], [5.122282, 2.957351, 2.091163], [2.561141, 1.478675, 4.182325], [3.841711, 3.696688, 4.182325], [5.122282, 1.478675, 4.182325], [6.402852, 3.696688, 4.182325], [3.841711, 2.218013, 6.273488], [5.122282, 4.436026, 6.273488], [1.28057, 2.218013, 6.273488], [2.561141, 4.436026, 6.273488], [5.122282, 2.957351, 8.364651], [3.841711, 0.739338, 8.364651], [2.561141, 2.957351, 8.364651], [1.28057, 0.739338, 8.364651], [1.28057, 3.696688, 10.455813], [0.0, 1.478675, 10.455813], [3.841711, 3.696688, 10.455813], [2.561141, 1.478675, 10.455813]]}, "relaxed_by_dft_angstrom": {"symbols": ["Cu", "Cu", "Cu", "Cu", "Cu", "Cu", "Cu", "Cu", "Sn", "Cu", "Cu", "Cu", "Cu", "Cu", "Cu", "Cu", "Cu", "Cu", "Cu", "Cu", "Cu", "Cu", "Cu", "Cu"], "cell": [[5.122282, 0.0, 0.0], [2.561141, 4.436026, 0.0], [-1.28057, 0.739338, 12.546976]], "positions": [[-0.000574, 0.000331, -0.057043], [1.278532, 2.219189, -0.033161], [2.561587, -0.00218, -0.031857], [3.843822, 2.218716, -0.031857], [1.254199, 0.724437, 1.99309], [2.560859, 2.98764, 1.99309], [3.867787, 0.724283, 1.993947], [5.122416, 2.957273, 2.048596], [2.560851, 1.478843, 4.18361], [3.841505, 3.696807, 4.182206], [5.122102, 1.478798, 4.182873], [6.402656, 3.696782, 4.182873], [3.868008, 2.23326, 6.374426], [5.122226, 4.405629, 6.374426], [1.25462, 2.232995, 6.375118], [2.561245, 4.435966, 6.318402], [5.121849, 2.957601, 8.421595], [3.844775, 0.737569, 8.395036], [2.561662, 2.960996, 8.396776], [1.277675, 0.737064, 8.396776], [1.282596, 3.69631, 10.452004], [0.001341, 1.477111, 10.452004], [3.840104, 3.697616, 10.458489], [2.560099, 1.479277, 10.448343]]}}], "run_times": ["r²SCAN equation of state in the DFT code (1 atoms): 16 s on 16 vCPUs (Intel Xeon).", "vibrations with the learned potential PET-OMat (108 atoms): 66 s on 16 vCPUs (Intel Xeon).", "search for sites, and vibrations, with the learned potential PET-OMat (108 atoms): 72 s on 16 vCPUs (Intel Xeon).", "r²SCAN relaxation, 4 runs (24 to 108 atoms): 39 to 189 s each on 16 vCPUs (AMD EPYC, Intel Xeon).", "r²SCAN relaxation, 4 runs (24 atoms): 69 to 528 s each on 60 vCPUs (AMD EPYC, Intel Xeon).", "search for states of lower symmetry with the learned potential PET-OMat (24 atoms): 14 s on 16 vCPUs (Intel Xeon)."]}